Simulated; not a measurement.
{"formula": "La3AlTiS7", "space_group": "P6_3", "property": "surface energy and band edges", "of": {"face": "(1 0 -1 1)", "terminations": ["half a plane of S, with S at 0.22 Å beneath it as cut", "half a plane of S, with La at 0.36 Å beneath it as cut"]}, "method": {"name": "r²SCAN on a slab", "program": "dft", "known_error": "Magnets with a gap are untested, and on ten faces of other crystals ionisation energies were on average 0.8 eV too low in r²SCAN and 0.4 eV off in HSE06, and up to 1.7 and 1.1 too low."}, "notes": ["Those differ slightly, which adds to the error of any difference between the runs, and can by itself fail a check.", "The slab was started in the crystal's magnetic order, and no other was tried at the face.", "The moments are sizes, for each element's outermost atoms, however deep those lie. Each is within a sphere whose radius is about 0.4 of its atom's shortest bond, so a change in that bond at the face changes the value by that alone.", "The cut leaves half of one plane on each side, and a face that ends in a whole plane can have very different values.", "The cut breaks 9.2 La–S (2.91 to 3.12 Å), 2.7 Ti–S (2.55 to 2.57 Å), 0.9 Al–S (2.24 Å), 0.9 La–Ti (3.47 Å) and 0.9 Ti–Ti (3.15 Å) bonds per nm², for the two new faces together.", "The slab's two sides differ, so its energy and stress are their means, and any pair of numbers is in the order of the terminations.", "The slab's atoms weren't shaken in DFT, so any distortion that orders the orbitals at the face may have been missed. In our tests with a U on six faces whose ions have a choice of orbitals, shaking lowered two surface energies, by 12 and 23%.", "The slab is bare and stoichiometric. A learned potential (PET-OMat) chose its cut and starting positions, from which r²SCAN relaxed it, with its middle held. A reconstruction may have been missed.", "The remaining notes are on the crystal's structure and ground state.", "r²SCAN can choose the wrong magnetic order, or give one to a crystal that really has none."], "caution": "Some of these results are doubtful; see the notes after them.", "structure": {"cell": {"a": 10.115, "c": 6.29}, "sites": [["La", "6c", 0.1485, 0.3773, 0], ["Al", "2b", "1/3", "2/3", 0.424], ["Ti", "2a", 0, 0, 0.324], ["S", "2b", "1/3", "2/3", 0.7794], ["S", "6c", 0.0921, 0.2276, 0.5766], ["S", "6c", 0.0994, 0.5765, 0.2812]], "relaxed_in": "r²SCAN", "starting_structure": "a calculated one from the Materials Project", "slab": {"atoms": 96, "thickness_A": 20.4, "surface_cell": {"a": 10.13, "b": 11.87, "gamma": 114.8}}}, "values": {"mean_surface_energy_J_per_m2": 0.83, "ionisation_energy_eV": [4.33, 3.62], "electron_affinity_eV": [4.11, 3.4], "mean_tensile_surface_stress_averaged_over_directions_N_per_m": 0.4, "outer_atoms_move_out_from_slab_middle_A": [{"S": -0.24}, {"S": 0.14}], "moment_within_spheres_of_topmost_atoms_μB": [{"Ti": 0.64}, {"Ti": 0.95}], "their_moment_within_spheres_in_the_crystal_μB": [{"Ti": 1.22}, {"Ti": 1.22}]}, "ground_state": {"method": "r²SCAN", "program": "dft", "energy_above_hull_meV_per_atom": 0, "magnetic_order": "ferromagnetic", "kind_of_order_is_decided_in_this_method": false}, "notes_on_the_results": {"notes": ["A calculation of the band edges in HSE06 failed.", "Another cut of this face, which the learned potential puts about as low or lower, wasn't calculated to the end or failed a check.", "The remaining notes are on the crystal's structure and ground state.", "The crystal's relaxation moved far from the starting structure.", "The magnetic order is undecided, since the lowest states are too close to rank with confidence.", "A distortion to a lower symmetry strains the crystal by up to 0.5% and shifts atoms by up to 0.05 Å, which is averaged out in the structure that is given.", "Calculated moments can open a gap as narrow as this crystal's in one that is really a metal, as r²SCAN's do in TaSe₂, though a real gap may also be wider."]}, "run_times": {"this_property": ["The learned potential PET-OMat, first guess at the structure, which DFT may not use (24 atoms): 17 s on 4 vCPUs (AMD EPYC).", "The learned potential PET-OMat, screening and relaxations of candidate slabs, 4 runs: from 52 s (at most 96 atoms, 1 face) to 3.9 min (at most 96 atoms, 13 faces) on 16 vCPUs, summing to 8.2 min.", "r²SCAN relaxation in a fixed cell, 6 runs (spin-polarised, cell with vacuum): from 2.3 min (48 atoms, 12 k-points, 6 steps) to 12 min (96 atoms, 6 k-points, 7 steps) on 16 vCPUs (AMD EPYC), summing to 35 min.", "r²SCAN relaxation in a fixed cell (96 atoms, 16 k-points, spin-polarised, cell with vacuum, 5 steps): 11 min on 32 vCPUs (AMD EPYC).", "r²SCAN single point, 13 runs (spin-polarised): from 39 s (24 atoms, 60 k-points) to 9.7 min (96 atoms, 9 k-points, cell with vacuum) on 16 vCPUs (AMD EPYC), summing to 36 min.", "r²SCAN single point with band energies, 3 runs (spin-polarised): from 32 s (24 atoms, 45 k-points, bands at 1 k-point) to 11 min (96 atoms, 10 k-points, bands at 14 k-points, cell with vacuum) on 16 vCPUs (AMD EPYC), summing to 17 min.", "r²SCAN single point with band energies (24 atoms, 12 k-points, bands at 1 k-point, spin-polarised): 53 s on 4 vCPUs (AMD EPYC).", "HSE06 single point with band energies (24 atoms, 12 k-points, bands at 5 k-points, spin-polarised): 2.7 min on 16 vCPUs (AMD EPYC).", "HSE06 single point, with its SCF unconverged, 2 runs (72 atoms, 3 k-points, spin-polarised, cell with vacuum): 14 to 26 min each on 32 vCPUs (AMD EPYC).", "HSE06 single point (48 atoms, 6 k-points, spin-polarised, cell with vacuum): 2.2 h on 16 vCPUs (AMD EPYC).", "r²SCAN single point, 3 runs (96 atoms, 30 k-points, spin-polarised, cell with vacuum): 69 to 98 min each on 32 vCPUs (AMD EPYC), summing to 4.0 h.", "r²SCAN single point (24 atoms, 390 k-points, spin-polarised): 6.9 min on 16 vCPUs (AMD EPYC).", "r²SCAN single point with band energies (96 atoms, 30 k-points, bands at 14 k-points, spin-polarised, cell with vacuum): 79 min on 32 vCPUs (AMD EPYC).", "HSE06 single point, unfinished (72 atoms, 4 k-points, spin-polarised, cell with vacuum): 5.0 h on 32 vCPUs (AMD EPYC).", "Together these used 422 vCPU-hours.", "These runs were for 4 cuts of its faces together."]}}